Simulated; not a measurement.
{"formula": "NbNiAl", "space_group": "Imma", "property": "magnetic moments under pressure", "method": {"name": "r²SCAN, from cells of slightly less and more volume with the shape and atoms relaxed, at 0 K", "program": "dft", "known_error": "In our tests of r²SCAN on three strongly magnetic metals, the net moment's fall with pressure was within 12% of the measured one in two of them, but three times too small in YFe₂, and in 29 crystals whose d ln m/d ln V was 1 or more, another meta-GGA found no magnetic order in half, and typically differed by a factor of two in the rest."}, "caution": "The crystal's structure or ground state is in some doubt; see the notes after the results.", "structure": {"cell": {"a": 4.885, "b": 5.025, "c": 6.84}, "sites": [["Nb", "4e", 0, 0.25, 0.6247], ["Ni", "4c", 0.25, 0.25, 0.25], ["Al", "4a", 0, 0, 0]], "relaxed_in": "r²SCAN", "starting_structure": "a calculated one from the Alexandria database"}, "values": {"log_moment_slope_with_log_volume": 1.44, "hydrostatic_bulk_modulus_GPa": 187}, "ground_state": {"method": "r²SCAN", "program": "dft", "energy_above_hull_meV_per_atom": 0, "magnetic_order": "antiferromagnetic"}, "notes_on_the_results": {"notes": ["With 2% less and more volume (steps of 0.02 in ln V), and the shape and atoms relaxed, in the same magnetic order, the pressure changes by +3.91 and −3.59 GPa, which is a bulk modulus of 187 GPa. Each 1% of volume changes a by 0.32%, b by 0.36% and c by 0.32%.", "The integral of the spin density's size, which is 0.18 μB per atom, changes by −2.87% when squeezed and by +2.90% when stretched, so d ln m/d ln V is 1.44.", "The remaining notes are on the crystal's structure and ground state.", "DFT often gives a metal weak moments that the real one lacks, so this one's may not be real."]}, "run_times": {"this_property": ["r²SCAN relaxation in a fixed cell, 6 runs (12 atoms, 490 k-points, spin-polarised): from 17 s (1 step) to 35 s (3 steps) on 16 vCPUs (AMD EPYC), summing to 2.7 min."]}}